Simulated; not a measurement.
{"material": "amorphous TiZrO₄ on Si", "family": "amorphous insulators on silicon, germanium and other cubic channels", "design": {"channel": "Si", "host": "Ti", "guest": "Zr", "share": 0.5, "nitrogen": 0}, "what": "one cell of amorphous TiZrO₄", "formula": "Ti17Zr17O68", "method": "Quenched from the melt with the learned potential PET-MAD, which also gave the vibrations, and relaxed with its cell in r²SCAN (our DFT code). The gap with vibrations is from one snapshot, so its difference from the gap at rest is noisy. A gap is at Γ. It passes over one filled level for every 20 anions, and up to as many empty ones that are spread over fewer than ten atoms. The optical permittivity is from r²SCAN in VASP.", "check_against_measurements": {"summary": "This method failed its check, against internal photoemission from one group on 12 channels and photoemission from seven groups on silicon. Between channels, a change in the insulator's conduction edge over the channel's valence edge was 0.68 eV off (root mean square), where 0.5 was allowed and predicting no change gives 0.70. A change of insulator was 0.69 eV off for electrons, against 0.64, and 0.87 for holes, against 0.92. Without silica, both were about twice as far off as predicting no change. Against internal photoemission, the conduction edges of insulators other than silica lay 0.5 eV too low on silicon, on average, and 0.5 eV too high on germanium. Barriers for holes were 0.7 eV too high on average, and Al₂O₃'s and HfO₂'s on silicon 0.9 to 2.3 eV too high. Nine of the alloy channels weren't compared, SiGe among them. The channel's gap, which the barrier for electrons subtracts, is unchecked, as are the density, the permittivity and the bonds.", "properties": {}}, "caveats": ["By our own rule, a cell is partly crystallised if its cations' strongest Bragg peak is over half a perfect crystal's. Glassy ones have 0.15 to 0.4 of it, and some lie between.", "The hybrid's gaps of these glasses can miss those of real films by about 2 eV either way. Silica's is 9.9 eV against a measured 8.9 (Afanas'ev and Stesmans, 2000)."], "quench_ps": 14.1, "partly_crystallised": false, "density_g_cm3": 4.28, "optical_permittivity_zz": 4.651, "gap_ev": {"r2scan": 3.615, "hse06": 4.848, "dielectric_dependent_pbe0": 5.274, "dielectric_dependent_pbe0_with_vibrations": 5.057}, "cations": {"Ti": {"anions_around": 5.294, "median_bond_angstrom": 1.921}, "Zr": {"anions_around": 6.529, "median_bond_angstrom": 2.123}}, "largest_force_left_ev_angstrom": 0.049, "structure_from_learned_potential": {"lattice_angstrom": [[11.041, 0.0, 0.0], [0.0, 11.041, 0.0], [0.0, 0.0, 11.041]], "sites_fractional": [["O", 0.4824, 0.2545, 0.2457], ["Ti", 0.3017, 0.5286, 0.7056], ["Ti", 0.076, 0.3241, 0.5731], ["O", 0.6065, 0.0465, 0.7816], ["Ti", 0.701, 0.9069, 0.737], ["O", 0.6417, 0.3642, 0.4335], ["O", 0.2717, 0.0203, 0.1132], ["Ti", 0.5955, 0.6004, 0.0477], ["O", 0.7302, 0.7386, 0.6763], ["O", 0.3929, 0.4799, 0.5464], ["Zr", 0.8712, 0.1605, 0.1136], ["O", 0.9797, 0.7638, 0.806], ["O", 0.8578, 0.993, 0.7338], ["O", 0.798, 0.9757, 0.1476], ["O", 0.7009, 0.9318, 0.5713], ["Zr", 0.8433, 0.6801, 0.913], ["O", 0.5257, 0.7427, 0.5292], ["O", 0.7563, 0.0929, 0.3994], ["Zr", 0.1684, 0.1421, 0.9596], ["O", 0.5987, 0.2153, 0.9427], ["O", 0.9172, 0.3266, 0.0584], ["Ti", 0.7105, 0.4814, 0.3306], ["O", 0.1405, 0.8124, 0.6155], ["O", 0.2231, 0.257, 0.5913], ["O", 0.729, 0.616, 0.414], ["O", 0.2987, 0.4397, 0.2663], ["O", 0.7927, 0.3403, 0.8431], ["O", 0.5873, 0.4366, 0.9479], ["O", 0.9472, 0.8112, 0.2913], ["O", 0.7109, 0.2193, 0.1893], ["Zr", 0.2302, 0.5202, 0.4173], ["Zr", 0.316, 0.6933, 0.9297], ["Zr", 0.5846, 0.3168, 0.1013], ["O", 0.3478, 0.1262, 0.8799], ["O", 0.8274, 0.1091, 0.9356], ["O", 0.2721, 0.1848, 0.33], ["O", 0.9585, 0.6908, 0.5362], ["Zr", 0.0888, 0.8296, 0.4353], ["O", 0.0222, 0.4259, 0.7033], ["Ti", 0.0502, 0.7505, 0.1595], ["O", 0.0269, 0.0537, 0.0435], ["O", 0.6581, 0.6295, 0.8807], ["O", 0.2079, 0.7375, 0.0753], ["O", 0.4351, 0.6003, 0.0261], ["O", 0.3967, 0.3188, 0.0471], ["Zr", 0.1475, 0.0714, 0.249], ["Ti", 0.7166, 0.1778, 0.8227], ["O", 0.5419, 0.8333, 0.7726], ["O", 0.1929, 0.6121, 0.8145], ["Zr", 0.0317, 0.6296, 0.6947], ["Ti", 0.9596, 0.3905, 0.8631], ["O", 0.0928, 0.4069, 0.4324], ["Zr", 0.9367, 0.9487, 0.9036], ["Zr", 0.7931, 0.7631, 0.5041], ["O", 0.1809, 0.5624, 0.594], ["Ti", 0.3079, 0.8604, 0.151], ["O", 0.849, 0.5502, 0.7785], ["O", 0.3136, 0.0147, 0.6542], ["Zr", 0.8418, 0.0837, 0.5667], ["Zr", 0.5298, 0.8734, 0.3953], ["O", 0.4201, 0.6299, 0.7636], ["O", 0.4677, 0.2416, 0.5089], ["O", 0.7138, 0.8508, 0.3477], ["O", 0.9911, 0.5219, 0.9537], ["Zr", 0.5874, 0.1634, 0.3663], ["Ti", 0.3158, 0.2959, 0.2022], ["O", 0.4015, 0.8215, 0.282], ["O", 0.6247, 0.7507, 0.1126], ["Ti", 0.5298, 0.3839, 0.5675], ["O", 0.773, 0.8537, 0.8957], ["Zr", 0.4572, 0.9655, 0.8748], ["Ti", 0.6837, 0.4727, 0.8032], ["O", 0.8525, 0.4382, 0.2705], ["Ti", 0.9196, 0.4871, 0.1222], ["Ti", 0.5609, 0.6893, 0.678], ["Ti", 0.8491, 0.9532, 0.3112], ["O", 0.9628, 0.0904, 0.2691], ["O", 0.3133, 0.3922, 0.7902], ["O", 0.3008, 0.8511, 0.8271], ["O", 0.7425, 0.1976, 0.6598], ["Ti", 0.2011, 0.9217, 0.7203], ["O", 0.7937, 0.5777, 0.0659], ["O", 0.6216, 0.527, 0.6524], ["Zr", 0.3099, 0.1234, 0.5069], ["O", 0.4068, 0.8427, 0.017], ["O", 0.0325, 0.5914, 0.1838], ["O", 0.1497, 0.88, 0.2427], ["O", 0.5698, 0.0042, 0.2529], ["Ti", 0.6399, 0.9166, 0.1279], ["O", 0.0763, 0.2695, 0.8808], ["O", 0.982, 0.1954, 0.5509], ["O", 0.959, 0.7969, 0.0334], ["O", 0.4737, 0.0311, 0.4549], ["O", 0.1779, 0.6833, 0.376], ["O", 0.5755, 0.9928, 0.007], ["O", 0.1018, 0.0092, 0.826], ["Zr", 0.4379, 0.2913, 0.8691], ["O", 0.1732, 0.2309, 0.1281], ["O", 0.5593, 0.333, 0.7316], ["O", 0.1752, 0.0021, 0.4334], ["O", 0.9188, 0.9246, 0.4766], ["O", 0.6102, 0.485, 0.1879]]}, "structure_after_r2scan": {"lattice_angstrom": [[11.038, 0.115, -0.158], [0.115, 11.225, 0.046], [-0.158, 0.046, 10.813]], "sites_fractional": [["O", 0.4796, 0.257, 0.2469], ["Ti", 0.3076, 0.536, 0.7008], ["Ti", 0.0804, 0.3205, 0.5809], ["O", 0.5982, 0.0504, 0.7774], ["Ti", 0.6952, 0.9145, 0.7324], ["O", 0.6433, 0.3614, 0.438], ["O", 0.2667, 0.0199, 0.1102], ["Ti", 0.6029, 0.6033, 0.0501], ["O", 0.7362, 0.7414, 0.6841], ["O", 0.3893, 0.4813, 0.5409], ["Zr", 0.8632, 0.1619, 0.1093], ["O", 0.9746, 0.7597, 0.8068], ["O", 0.8572, 0.9831, 0.7274], ["O", 0.7939, 0.9789, 0.1424], ["O", 0.692, 0.9284, 0.5634], ["Zr", 0.8368, 0.6907, 0.909], ["O", 0.5382, 0.7413, 0.5293], ["O", 0.7581, 0.0879, 0.3966], ["Zr", 0.1638, 0.1342, 0.9571], ["O", 0.5935, 0.2227, 0.9461], ["O", 0.9097, 0.3252, 0.0535], ["Ti", 0.7181, 0.4774, 0.3374], ["O", 0.147, 0.8115, 0.6164], ["O", 0.2258, 0.246, 0.6036], ["O", 0.7374, 0.6103, 0.4212], ["O", 0.2896, 0.4347, 0.2619], ["O", 0.7938, 0.3373, 0.8296], ["O", 0.6082, 0.4435, 0.957], ["O", 0.9501, 0.8127, 0.2896], ["O", 0.7083, 0.223, 0.1922], ["Zr", 0.2242, 0.5198, 0.4125], ["Zr", 0.3177, 0.6937, 0.9339], ["Zr", 0.5811, 0.3247, 0.1034], ["O", 0.3396, 0.1243, 0.8788], ["O", 0.8188, 0.112, 0.9268], ["O", 0.2717, 0.1818, 0.3301], ["O", 0.9618, 0.6921, 0.5394], ["Zr", 0.0911, 0.8316, 0.4355], ["O", 0.0242, 0.4283, 0.7032], ["Ti", 0.0552, 0.7455, 0.1637], ["O", 0.0209, 0.054, 0.0428], ["O", 0.6535, 0.6366, 0.8758], ["O", 0.2116, 0.7375, 0.0809], ["O", 0.442, 0.5996, 0.0282], ["O", 0.3937, 0.3221, 0.0414], ["Zr", 0.144, 0.0711, 0.249], ["Ti", 0.7027, 0.187, 0.8128], ["O", 0.5414, 0.8375, 0.7691], ["O", 0.1961, 0.6134, 0.8153], ["Zr", 0.0338, 0.6238, 0.7015], ["Ti", 0.9599, 0.3852, 0.8647], ["O", 0.0972, 0.4006, 0.437], ["Zr", 0.9327, 0.949, 0.9042], ["Zr", 0.7951, 0.7593, 0.5066], ["O", 0.1792, 0.566, 0.5911], ["Ti", 0.3083, 0.8635, 0.1537], ["O", 0.8489, 0.5484, 0.7867], ["O", 0.3272, 0.0088, 0.662], ["Zr", 0.8493, 0.0818, 0.564], ["Zr", 0.5398, 0.881, 0.4026], ["O", 0.4199, 0.6402, 0.7617], ["O", 0.4641, 0.2454, 0.5094], ["O", 0.7179, 0.8467, 0.3438], ["O", 0.0048, 0.5071, 0.9593], ["Zr", 0.5886, 0.1657, 0.3683], ["Ti", 0.3113, 0.293, 0.1995], ["O", 0.4036, 0.8317, 0.2901], ["O", 0.6306, 0.7541, 0.1082], ["Ti", 0.5289, 0.3813, 0.5672], ["O", 0.7675, 0.8615, 0.8979], ["Zr", 0.4493, 0.9627, 0.8655], ["Ti", 0.6897, 0.475, 0.8075], ["O", 0.8569, 0.4345, 0.2716], ["Ti", 0.9239, 0.4849, 0.1207], ["Ti", 0.567, 0.6897, 0.6851], ["Ti", 0.8489, 0.9509, 0.308], ["O", 0.9599, 0.0889, 0.2682], ["O", 0.3203, 0.4013, 0.7871], ["O", 0.2939, 0.8503, 0.8293], ["O", 0.734, 0.1869, 0.6476], ["Ti", 0.2008, 0.9255, 0.7162], ["O", 0.8005, 0.58, 0.062], ["O", 0.6166, 0.524, 0.6572], ["Zr", 0.3134, 0.1205, 0.5097], ["O", 0.4074, 0.8421, 0.0194], ["O", 0.0346, 0.5888, 0.1871], ["O", 0.1504, 0.8837, 0.2447], ["O", 0.5716, 0.0065, 0.253], ["Ti", 0.6357, 0.9189, 0.1239], ["O", 0.0741, 0.2623, 0.8721], ["O", 0.9808, 0.1982, 0.559], ["O", 0.96, 0.7963, 0.035], ["O", 0.4783, 0.038, 0.4569], ["O", 0.172, 0.6838, 0.3692], ["O", 0.565, 0.9984, 0.0034], ["O", 0.0967, 0.0055, 0.8231], ["Zr", 0.4287, 0.2799, 0.8643], ["O", 0.1693, 0.2281, 0.1244], ["O", 0.5619, 0.3232, 0.7345], ["O", 0.1745, 0.0046, 0.4403], ["O", 0.9202, 0.9228, 0.4786], ["O", 0.6141, 0.4892, 0.1953]]}, "run_times": ["r²SCAN and HSE06 on the channel's crystal in our DFT code (8 atoms): 26 s on 16 vCPUs (Intel Xeon).", "melt, quench and vibrations of the glass with PET-MAD, 6 runs (102 atoms): 2,194 to 2,391 s each on 4 vCPUs (AMD EPYC).", "r²SCAN relaxation of the glass in our DFT code, 6 runs (102 atoms): 197 to 499 s each on 16 vCPUs (AMD EPYC, Intel Xeon).", "levels of the glass in our DFT code, once with HSE06 and twice with dielectric-dependent PBE0, 6 runs (102 atoms): 235 to 351 s each on 16 vCPUs (AMD EPYC, Intel Xeon).", "melt and quench of the insulator on the channel with PET-MAD, 10 runs (218 atoms): 536 to 1,252 s each on 16 vCPUs (AMD EPYC, Intel Xeon).", "r²SCAN relaxation of the stack in our DFT code, 10 runs (218 atoms): 169 to 551 s each on 16 vCPUs (AMD EPYC, Intel Xeon)."]}